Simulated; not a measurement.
{"formula": "Ge2Ta2O7", "space_group": "Cmc2_1", "property": "spin–orbit splittings at the band edges", "method": {"name": "r²SCAN with spin–orbit coupling", "program": "dft", "known_error": "In our tests on 11 semiconductors with no atom heavier than tellurium, r²SCAN's split-off energies were typically 5% under the measured ones (in Carrier and Wei, arXiv:cond-mat/0403409), while its gaps are usually too narrow, and its spin splittings have had only one test against measurement (Sakano et al., arXiv:1205.3005)."}, "notes": ["The bands, and so the gap, were made self-consistent with spin–orbit coupling, with no atom moved.", "Coordinates of k are in the reciprocal axes of the conventional cell.", "The remaining notes are on the crystal's structure and ground state.", "The gap in r²SCAN is typically 20 to 30% too narrow, by our tests."], "values": {"r²SCAN_gap_without_the_coupling_eV": 2.27, "r²SCAN_gap_with_the_coupling_eV": 2.25, "valence_top_at": "near k = (0.49, 0.99, 0)", "conduction_bottom_at": "near k = (0, 0.83, 0)", "valence_spin_splitting_meV": 2, "conduction_spin_splitting_meV": 13, "conduction_spin_splitting_coefficient_α_eV_Å": 0.16}, "structure": {"cell": {"a": 3.907, "b": 26.117, "c": 5.691}, "sites": [["Ge", "4a", 0, 0.0672, 0], ["Ge", "4a", 0, 0.2116, 0.3516], ["Ta", "4a", 0, 0.3374, 0.4053], ["Ta", "4a", 0, 0.4449, 0.9353], ["O", "4a", 0, 0.0577, 0.3508], ["O", "4a", 0, 0.1495, 0.9347], ["O", "4a", 0, 0.2768, 0.2201], ["O", "4a", 0, 0.2981, 0.6849], ["O", "4a", 0, 0.3863, 0.1219], ["O", "4a", 0, 0.4059, 0.603], ["O", "4a", 0, 0.494, 0.1676]], "relaxed_in": "r²SCAN", "starting_structure": "a calculated one from the Alexandria database"}, "ground_state": {"method": "r²SCAN", "program": "dft", "energy_above_hull_meV_per_atom": 160, "magnetic_order": "none"}, "notes_on_the_results": {"notes": ["Without the coupling, neither edge is a threefold level that lies clear of the other bands, so no split-off energy is given.", "Spins at the valence edge: the band's two branches lie 1.6 meV apart. The edge lies 0.119 Å⁻¹ from the zone-boundary point k = (0.5, 0.5, 0), where time reversal makes them meet, and 3.7 meV higher than the band there. That is more than the splitting, so the edge has been moved by something else, and no linear coefficient describes it.", "Spins at the conduction edge: the band's two branches lie 13 meV apart. The edge lies 0.040 Å⁻¹ from the zone-boundary point k = (0, 1, 0), where time reversal makes them meet, and 2.1 meV lower than the band there. Near that point they part by 2αk, with a linear coefficient α of 0.16 eV Å across [0 0 1] and next to nothing along it. The spins turn the opposite way to k as k goes round the point, in Dresselhaus's pattern. Their component along any one axis makes up at most 54% of their squared length, with each direction of k weighted by its splitting squared. Rashba's pattern makes up 0% of the spins' squared length, with the same weights."]}, "run_times": {"this_property": ["r²SCAN+SOC single point with band energies (22 atoms, 40 k-points, with a search for the band edges over many further k-points): 79 s on 16 vCPUs (AMD EPYC)."]}}